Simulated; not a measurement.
{"formula": "BaSr4O5", "space_group": "C2/m", "property": "relaxed structure and formation energy", "method": {"name": "r²SCAN", "program": "dft", "known_error": "On oxides and halides in our tests, it missed measured formation enthalpies by 0.07 eV per atom and volumes by 1% on average. Its competing phases and elements may have used any of our builds. Put on one zero, their energies agreed within 0.13 meV per atom in nine of ten, but about one magnetic run in fifty ended in another state."}, "notes": ["A learned potential took the relaxation's first steps, and DFT finished it. No distortion of lower symmetry was looked for, except any that an order of spins or orbitals brings, so the crystal may be unstable against one.", "The hull is built from a list of measured and predicted phases of these elements, in the same method. Most of those were relaxed by a learned potential and then loosely by DFT, which in a few left the potential's cell as it was.", "A label such as Sr1 counts that element's sites, in the structure's order.", "The formation energy is relative to bcc Ba, fcc Sr (ferromagnetic in r²SCAN, unlike the real metal; the moments lower that metal by about 8 meV per Sr atom) and O₂ molecules.", "Our list of phases has no other structure of this formula, so none was compared.", "The gap in r²SCAN is typically 20 to 30% too narrow, by our tests."], "structure": {"cell": {"a": 12.295, "b": 3.698, "c": 9.095, "beta": 119.55}, "sites": [["Ba", "2a", 0, 0, 0], ["Sr", "4i", 0.1982, 0, 0.7963], ["Sr", "4i", 0.399, 0, 0.5952], ["O", "2c", 0, 0, 0.5], ["O", "4i", 0.2038, 0, 0.309], ["O", "4i", 0.3943, 0, 0.108]], "relaxed_in": "r²SCAN", "before_relaxation": {"source": "a calculated one from the Alexandria database", "space_group": "C2/m", "cell": {"a": 12.416, "b": 3.736, "c": 9.183, "beta": 119.54}, "sites": [["Ba", "2a", 0, 0, 0], ["Sr", "4i", 0.1975, 0, 0.7962], ["Sr", "4i", 0.3986, 0, 0.5946], ["O", "2c", 0, 0, 0.5], ["O", "4i", 0.2041, 0, 0.3096], ["O", "4i", 0.3941, 0, 0.1082]]}}, "values": {"formation_energy_eV_per_atom": -2.916, "energy_above_hull_meV_per_atom": 17, "cohesive_energy_eV_per_atom": 5.26, "band_gap_eV": 3.41, "gap_is_direct": false, "least_direct_gap_eV": 3.45, "density_g_per_cm3": 5.24, "volume_Å3_per_atom": 17.99, "magnetic_order": "none", "dimensions_of_bonding": 3, "is_polar": false, "nearest_neighbours_Å": {"Sr–O": 2.52, "Ba–O": 2.69}, "neighbours": {"Ba": "6 O (2 at 2.69 and 4 at 2.71 Å) [BaO₆ octahedron, angles 86 to 94°]", "Sr1": "6 O at 2.54 to 2.67 Å [SrO₆ octahedron]", "Sr2": "6 O at 2.52 to 2.64 Å [SrO₆ octahedron]", "O1": "6 Sr (2 at 2.59 and 4 at 2.60 Å)", "O2": "5 Sr (1 at 2.52, 2 at 2.62 and 2 at 2.63 Å) and 1 Ba at 2.69 Å", "O3": "4 Sr (2 at 2.54, 1 at 2.64 and 1 at 2.67 Å) and 2 Ba at 2.71 Å"}, "shortest_distances_of_other_pairs_Å": {"Sr–Sr": 3.65, "Ba–Ba": 3.7, "Ba–Sr": 3.72}, "lowest_mixture_of_other_formulas": [{"formula": "SrO", "space_group": "Fm-3m", "share_of_atoms": 0.8, "formation_energy_eV_per_atom": -2.976, "structure_is_from": "the Materials Project"}, {"formula": "BaO", "space_group": "Fm-3m", "share_of_atoms": 0.2, "formation_energy_eV_per_atom": -2.759, "structure_is_from": "the Materials Project"}], "energy_above_that_mixture_meV_per_atom": 17}, "notes_on_the_results": {"notes": ["Through its 6 O, Ba shares edges with 2 Ba and 10 Sr, and corners with 6 Sr. Through its 6 O, Sr1 shares edges with 3 Ba and 9 Sr, and corners with 2 Ba and 4 Sr (Sr–O–Sr 175 to 180°). Through its 6 O, Sr2 shares edges with 2 Ba and 10 Sr, and corners with 1 Ba and 5 Sr (Sr–O–Sr 175 to 180°).", "The relaxed crystal is itself among the listed phases, one from Alexandria.", "No moments survive from a start with parallel spins.", "The band gap is indirect, from the zone-boundary point k = (0.5, 0.5, 0) to the zone-boundary point k = (1, 0, 0). The least direct gap lies at the zone-boundary point k = (0.5, 0.5, 0). Here k is in the reciprocal axes of the conventional cell."]}, "run_times": {"relaxation_and_ground_state": ["The learned potential PET-MAD, first guess at the structure, which DFT may not use (10 atoms): 10 s on 4 vCPUs (AMD EPYC).", "r²SCAN single point, 2 runs (10 atoms): 9 s (54 k-points, spin-polarised) and 37 s (216 k-points) on 4 vCPUs.", "r²SCAN relaxation (10 atoms, 54 k-points, 4 steps): 8 s on 4 vCPUs (AMD EPYC).", "r²SCAN single point with band energies, 2 runs (10 atoms, 54 k-points): 11 s (bands at 43 k-points) and 41 s (bands at 106 k-points) on 4 vCPUs.", "Together these used 7.7 vCPU-minutes."]}}